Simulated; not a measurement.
{"material": "amorphous SiO₂/largely crystalline HfO₂ with an oxide layer of 50% Mg and 50% Po, at 10.9×10¹⁴ cations/cm²", "family": "thinner and thicker dipole layers between amorphous silica and largely crystalline hafnia", "design": {"dopant": "Mg", "codopant": "Po", "share": 50, "cations": 12}, "added_cations_1e14_per_cm2": {"Mg": 5.44, "Po": 5.44}, "method": "Learned potentials made this structure. NEP89 quenched the two films, and PET-MAD relaxed them, and then, with every mass set to 25 u, melted the middle of the stack at 5000 K, held it at 3200 K for 4.5 ps, cooled it to 1400 K in 9 ps and then to 100 K, and relaxed it. r²SCAN at 500 eV (PAW, Γ point, dipole correction) then relaxed it for up to 12 steps, towards 0.12 eV/Å. Atoms tagged 0 stayed where the potentials put them, and those tagged 2 moved as one body. The undoped stacks' and crystalline oxides' values were calculated beforehand in the DFT code, with the same PAW files. A threshold shift is the vacuum step of a blank, which is the same stack with a layer of HfO₂, less this stack's. The blank's layer has as many cations as this one. What HSE06 adds to the blank is taken from a blank with eight. No cell was tested for whether bonds still join the silica to the hafnia.", "check_against_measurements": "At this dose the method failed its check. With La, Al and Y, mean shifts from the blank were 0.37 V off, where predicting no shift gives 0.29, though the three came out in the measured order. From the stack with no layer, which wasn't the check's zero, they were 0.20 V off. The measured values were interpolated or scaled from other doses, and the other elements and quantities are unchecked at this one. Measured with Mg alone, in other stacks: −0.2 V (Ritzenthaler et al., ICICDT 2015) and −0.5 V (Sato et al., VLSI Symposium 2008), both at unknown doses. No measured shift was compared for Po.", "limits": "There is no silicon channel, gate metal or fixed charge, and the layer was put at the interface by hand. The potentials have no explicit long-range electrostatics. PET-MAD's energies favour large dipoles more than r²SCAN's do, so it probably exaggerates differences between layers. The slab's free faces can set its gap. The melt's height is fixed by an assumed volume for each oxide, which the added thickness mostly repeats.", "note": "This is one small glass. Its step scatters from glass to glass by 0.6 to 1.2 V, depending on the layer, so only the mean of many is a prediction. A state's shares are as the DFT code divides it among the atoms, and another division would give other shares.", "zero_of_the_shifts": "The blank only adds HfO₂ to HfO₂, which should shift nothing, yet its vacuum step lies 0.41 ± 0.05 V from that of the stack with no layer, for an unknown cause. So the zero of these shifts is unsure by about that much, and those from the blank were mostly more negative than the measured ones.", "threshold_shift_of_all_cells_V": {"mean": -0.661, "standard_error": 0.072, "cells": 127, "mean_from_the_stack_with_no_layer": -0.252}, "r2SCAN": {"vacuum_step_hafnia_less_silica_eV": -1.169, "slab_gap_eV": 3.488, "highest_filled_state_shares": {"O": 0.94, "Si": 0.0, "Hf": 0.04, "Mg": 0.0, "Po": 0.01}, "lowest_empty_state_shares": {"O": 0.49, "Si": 0.0, "Hf": 0.07, "Mg": 0.01, "Po": 0.43}, "threshold_shift_V": -0.083, "largest_force_left_eV_per_angstrom": 0.205, "dopants": {"Mg": {"effective_coordination_number": 4.33, "oxygen_bond_angstrom": 2.011, "share_of_its_oxygens_on_Si": 0.38, "share_of_its_oxygens_on_Hf": 0.48}, "Po": {"effective_coordination_number": 3.71, "oxygen_bond_angstrom": 2.092, "share_of_its_oxygens_on_Si": 0.15, "share_of_its_oxygens_on_Hf": 0.6}}, "Si_O_Si_bridges": 43, "oxygens_on_one_Si": 10, "O_O_bonds": 0}, "structure_from_the_learned_potentials": {"cell_angstrom": [10.5, 10.5, 30.0], "elements": "O O O O Si O O Si Si Si O O Si O O O O Si Si O O O O O Si Si O Si O O O O O Si Si Si O Si Si Si Si O O O O O O Si O O O O O O O O O O Si Si Si O O Si O O Si O O O Si O O O Hf O O Hf O O O Hf O O Hf O Hf Hf O O O O Hf Hf Hf O O O Hf Hf O O O O O O O Hf Hf Hf Hf O O Hf Hf O O O O Hf O O Hf Hf O Hf O Hf O O O Hf O O O O O O Hf O O O O O Mg O Po O O O O Po O O Po Mg Po O O Po Mg Mg O O O O O O O O Mg Po O Mg", "tags": "010010111110011101101110100110101000000001110010011010100001000001101110212112121222212221121112211222222211111112221111121121121212121222221211111111111111111111111111111111", "positions_angstrom": [[6.782, 2.084, 7.472], [9.02, 8.399, 10.739], [2.41, 1.189, 8.269], [6.141, 0.869, 5.232], [1.094, 7.915, 14.031], [6.708, 7.78, 6.5], [7.387, 6.376, 10.261], [0.201, 2.105, 10.866], [9.98, 4.586, 9.635], [6.314, 8.942, 12.729], [3.414, 4.285, 12.706], [4.824, 8.987, 5.353], [7.979, 6.825, 6.918], [5.204, 2.384, 11.945], [4.78, 6.241, 9.705], [9.966, 6.124, 10.284], [10.348, 5.186, 8.154], [2.485, 0.434, 9.723], [8.78, 7.126, 9.79], [9.706, 1.882, 7.874], [1.529, 1.164, 10.804], [5.713, 8.668, 14.182], [8.645, 3.946, 10.222], [5.014, 4.557, 7.669], [5.261, 0.972, 11.127], [10.426, 5.354, 6.538], [1.465, 5.712, 6.086], [9.936, 3.104, 13.869], [2.114, 9.399, 9.323], [2.702, 5.34, 8.364], [0.617, 3.485, 10.08], [10.083, 3.88, 5.982], [7.762, 6.069, 15.724], [9.359, 0.531, 8.708], [7.016, 2.098, 5.859], [4.957, 0.007, 5.96], [5.346, 5.989, 5.41], [6.513, 0.741, 8.329], [1.21, 9.049, 7.992], [5.143, 7.518, 6.02], [9.977, 2.309, 6.328], [7.931, 9.027, 12.917], [1.645, 1.34, 16.434], [8.555, 3.931, 13.612], [9.336, 6.486, 6.043], [7.905, 10.429, 8.347], [3.887, 0.434, 10.498], [2.366, 6.455, 7.237], [0.948, 1.643, 5.993], [5.841, 10.38, 12.153], [6.206, 1.165, 9.84], [7.331, 5.355, 7.108], [8.767, 6.547, 12.793], [8.602, 1.874, 5.519], [4.059, 3.8, 10.152], [1.222, 7.476, 7.782], [6.362, 3.542, 5.459], [3.753, 7.246, 6.883], [2.174, 0.802, 6.673], [5.89, 6.419, 10.85], [5.979, 4.816, 6.388], [10.334, 9.829, 8.267], [5.356, 10.391, 7.558], [4.13, 4.898, 8.985], [1.809, 9.721, 6.645], [2.351, 6.984, 13.498], [4.594, 3.866, 11.708], [3.577, 0.885, 5.852], [9.564, 1.099, 10.228], [5.856, 4.997, 11.745], [9.118, 8.071, 12.35], [8.545, 7.534, 8.238], [7.624, 5.54, 22.942], [5.753, 7.526, 16.959], [2.373, 6.659, 23.238], [2.357, 7.1, 21.175], [0.456, 2.304, 18.578], [9.375, 1.407, 23.24], [9.441, 6.738, 21.065], [7.622, 8.066, 22.75], [0.204, 5.138, 17.566], [4.123, 4.075, 24.338], [4.114, 2.818, 22.755], [5.873, 8.031, 24.701], [2.372, 1.41, 23.24], [8.739, 3.484, 16.936], [5.875, 6.657, 23.233], [4.122, 9.324, 24.336], [2.376, 5.225, 24.768], [9.27, 9.224, 21.007], [3.698, 1.036, 14.128], [0.62, 8.065, 22.752], [7.68, 8.174, 20.646], [3.935, 8.23, 17.248], [4.253, 2.828, 20.58], [5.876, 5.223, 24.762], [0.621, 2.816, 22.757], [6.085, 4.036, 20.473], [5.904, 0.198, 19.255], [5.874, 1.408, 23.238], [9.374, 2.78, 24.71], [2.37, 8.032, 24.708], [5.873, 10.472, 24.765], [2.374, 10.474, 24.766], [4.122, 0.293, 22.946], [7.622, 2.816, 22.754], [5.929, 4.494, 17.592], [9.69, 5.665, 19.328], [7.679, 2.649, 20.645], [0.482, 2.869, 20.524], [3.995, 8.229, 20.623], [2.639, 6.676, 16.712], [5.931, 9.345, 20.788], [0.623, 9.321, 24.337], [7.624, 9.32, 24.335], [9.374, 10.47, 24.766], [3.826, 4.368, 19.29], [9.076, 3.966, 20.12], [5.786, 6.814, 21.008], [0.375, 3.209, 16.732], [7.701, 6.488, 19.043], [7.624, 0.291, 22.948], [2.204, 5.473, 18.399], [5.672, 5.609, 19.304], [9.372, 8.029, 24.704], [0.556, 8.406, 20.637], [1.043, 4.729, 20.004], [7.625, 4.074, 24.335], [5.834, 1.53, 21.093], [9.372, 5.223, 24.764], [7.602, 9.253, 18.858], [0.624, 4.072, 24.341], [2.36, 2.06, 20.946], [5.872, 2.783, 24.706], [6.672, 0.124, 17.074], [0.624, 0.289, 22.947], [0.625, 5.538, 22.948], [2.372, 2.782, 24.712], [9.375, 6.657, 23.235], [4.115, 8.068, 22.752], [9.422, 1.695, 21.186], [4.122, 5.542, 22.947], [4.496, 1.73, 18.912], [2.296, 9.545, 20.465], [6.062, 7.024, 15.102], [0.602, 7.187, 18.961], [5.498, 0.521, 15.27], [9.226, 8.647, 16.904], [7.585, 1.396, 19.138], [4.148, 9.987, 16.267], [0.235, 7.105, 15.114], [7.073, 4.023, 15.949], [0.122, 10.071, 19.108], [10.03, 1.982, 15.045], [2.947, 5.281, 14.543], [7.648, 7.549, 17.332], [1.765, 0.724, 14.493], [5.77, 7.757, 11.723], [4.896, 5.552, 14.762], [1.994, 0.24, 18.612], [4.24, 3.154, 17.511], [8.091, 4.834, 11.854], [10.442, 2.452, 12.448], [0.37, 4.248, 14.636], [0.119, 8.475, 12.845], [4.307, 9.426, 18.876], [1.749, 9.195, 14.803], [2.404, 3.918, 17.077], [3.961, 6.87, 19.001], [5.285, 2.412, 16.04], [9.408, 5.796, 14.539], [8.796, 0.006, 17.707], [1.995, 9.064, 17.518], [0.57, 7.803, 16.958]]}, "structure_after_r2SCAN": {"cell_angstrom": [10.5, 10.5, 30.0], "elements": "O O O O Si O O Si Si Si O O Si O O O O Si Si O O O O O Si Si O Si O O O O O Si Si Si O Si Si Si Si O O O O O O Si O O O O O O O O O O Si Si Si O O Si O O Si O O O Si O O O Hf O O Hf O O O Hf O O Hf O Hf Hf O O O O Hf Hf Hf O O O Hf Hf O O O O O O O Hf Hf Hf Hf O O Hf Hf O O O O Hf O O Hf Hf O Hf O Hf O O O Hf O O O O O O Hf O O O O O Mg O Po O O O O Po O O Po Mg Po O O Po Mg Mg O O O O O O O O Mg Po O Mg", "tags": "010010111110011101101110100110101000000001110010011010100001000001101110212112121222212221121112211222222211111112221111121121121212121222221211111111111111111111111111111111", "positions_angstrom": [[6.782, 2.084, 7.472], [8.827, 8.362, 10.761], [2.41, 1.189, 8.269], [6.141, 0.869, 5.232], [0.886, 7.642, 13.969], [6.708, 7.78, 6.5], [7.307, 6.299, 10.19], [0.168, 2.093, 10.844], [9.948, 4.581, 9.616], [6.2, 8.924, 12.709], [3.27, 4.174, 12.61], [4.824, 8.987, 5.353], [7.979, 6.825, 6.918], [5.175, 2.376, 11.954], [4.708, 6.26, 9.695], [9.893, 6.11, 10.289], [10.348, 5.186, 8.154], [2.47, 0.432, 9.717], [8.7, 7.094, 9.786], [9.706, 1.882, 7.874], [1.496, 1.154, 10.786], [5.461, 8.597, 14.08], [8.596, 3.911, 10.12], [5.014, 4.557, 7.669], [5.241, 0.98, 11.113], [10.426, 5.354, 6.538], [1.465, 5.712, 6.086], [9.627, 2.986, 13.763], [2.11, 9.394, 9.326], [2.702, 5.34, 8.364], [0.581, 3.494, 10.104], [10.083, 3.88, 5.982], [7.362, 5.912, 15.608], [9.359, 0.531, 8.708], [7.016, 2.098, 5.859], [4.957, 0.007, 5.96], [5.346, 5.989, 5.41], [6.513, 0.741, 8.329], [1.21, 9.049, 7.992], [5.143, 7.518, 6.02], [9.977, 2.309, 6.328], [7.804, 8.972, 12.999], [1.104, 1.014, 16.286], [8.276, 3.821, 13.443], [9.336, 6.486, 6.043], [7.905, 10.429, 8.347], [3.871, 0.442, 10.488], [2.366, 6.455, 7.237], [0.948, 1.643, 5.993], [5.795, 10.388, 12.159], [6.203, 1.164, 9.842], [7.331, 5.355, 7.108], [8.537, 6.466, 12.738], [8.602, 1.874, 5.519], [4.069, 3.754, 10.1], [1.222, 7.476, 7.782], [6.362, 3.542, 5.459], [3.753, 7.246, 6.883], [2.174, 0.802, 6.673], [5.828, 6.409, 10.819], [5.979, 4.816, 6.388], [10.334, 9.829, 8.267], [5.356, 10.391, 7.558], [4.13, 4.898, 8.985], [1.809, 9.721, 6.645], [1.981, 6.556, 13.418], [4.505, 3.831, 11.68], [3.577, 0.885, 5.852], [9.532, 1.085, 10.226], [5.746, 5.004, 11.736], [8.933, 7.992, 12.359], [8.545, 7.534, 8.238], [7.098, 5.311, 22.74], [5.279, 7.446, 16.725], [1.846, 6.43, 23.036], [1.844, 6.854, 20.952], [-0.06, 2.032, 18.425], [8.848, 1.179, 23.037], [8.938, 6.522, 20.853], [7.096, 7.837, 22.547], [-0.28, 4.931, 17.38], [3.596, 3.846, 24.136], [3.588, 2.59, 22.553], [5.347, 7.803, 24.499], [1.846, 1.181, 23.038], [8.251, 3.284, 16.803], [5.348, 6.429, 23.031], [3.596, 9.096, 24.134], [1.849, 4.996, 24.566], [8.743, 9.015, 20.795], [3.1, 1.005, 14.004], [0.093, 7.837, 22.55], [7.159, 7.963, 20.451], [3.436, 8.04, 17.015], [3.731, 2.608, 20.392], [5.35, 4.995, 24.56], [0.095, 2.587, 22.555], [5.562, 3.81, 20.291], [5.378, -0.016, 19.056], [5.348, 1.179, 23.036], [8.847, 2.552, 24.508], [1.844, 7.803, 24.506], [5.347, 10.243, 24.563], [1.848, 10.245, 24.564], [3.596, 0.064, 22.744], [7.096, 2.587, 22.552], [5.484, 4.329, 17.437], [9.177, 5.425, 19.134], [7.16, 2.432, 20.466], [-0.038, 2.647, 20.347], [3.451, 8.015, 20.425], [2.321, 6.337, 16.462], [5.408, 9.127, 20.58], [0.096, 9.092, 24.135], [7.097, 9.091, 24.133], [8.848, 10.242, 24.564], [3.324, 4.177, 19.126], [8.553, 3.747, 19.941], [5.268, 6.594, 20.824], [-0.12, 2.977, 16.592], [7.187, 6.296, 18.856], [7.098, 0.062, 22.746], [1.71, 5.27, 18.226], [5.163, 5.4, 19.155], [8.846, 7.8, 24.502], [0.027, 8.187, 20.446], [0.523, 4.5, 19.805], [7.098, 3.845, 24.132], [5.303, 1.304, 20.887], [8.846, 4.994, 24.562], [7.07, 9.052, 18.652], [0.098, 3.844, 24.139], [1.84, 1.821, 20.734], [5.346, 2.554, 24.504], [6.182, 0.029, 16.872], [0.098, 0.06, 22.745], [0.099, 5.309, 22.746], [1.846, 2.554, 24.509], [8.849, 6.428, 23.033], [3.588, 7.839, 22.55], [8.899, 1.468, 20.983], [3.596, 5.313, 22.745], [3.967, 1.519, 18.714], [1.765, 9.318, 20.269], [5.694, 6.886, 14.918], [0.09, 6.966, 18.762], [4.975, 0.417, 15.142], [8.681, 8.533, 16.667], [7.08, 1.173, 18.965], [3.637, 9.926, 16.172], [-0.11, 6.986, 15.04], [6.615, 3.901, 15.796], [-0.39, 9.804, 18.839], [9.581, 1.82, 14.886], [2.668, 4.961, 14.506], [7.146, 7.419, 17.184], [1.283, 0.362, 14.369], [5.739, 7.774, 11.636], [4.597, 5.352, 14.704], [1.508, 0.002, 18.408], [3.77, 2.974, 17.357], [7.929, 4.759, 11.725], [10.342, 2.382, 12.419], [0.02, 4.095, 14.615], [-0.044, 8.346, 12.813], [3.764, 9.229, 18.68], [1.768, 8.863, 14.601], [1.906, 3.654, 16.969], [3.469, 6.686, 18.781], [4.783, 2.323, 15.841], [9.065, 5.652, 14.495], [8.292, -0.158, 17.575], [1.497, 8.821, 17.304], [-0.038, 7.686, 16.87]]}, "run_times": ["melt and quench of 2 cells with the learned potential PET-MAD, 64 runs (174 atoms): 2,159 to 5,844 s each on 4 vCPUs (AMD EPYC, Intel Xeon).", "r²SCAN relaxation, 128 runs (174 atoms): 508 to 2,954 s each on 16 vCPUs (AMD EPYC, Intel Xeon).", "HSE06 single point, 4 runs (174 atoms): 959 to 1,443 s each on 16 vCPUs (AMD EPYC)."]}